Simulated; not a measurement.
{"formula": "Ag6MgF8", "space_group": "R-3", "property": "orbital make-up of the electronic states", "method": {"name": "r²SCAN, with Löwdin's projections of the states", "program": "our DFT code", "known_error": "In our tests on 61 crystals, our DFT code and VASP agreed within 0.05 eV on a centre and 1 point on a share nine times in ten, but another choice of orbitals often changes a share by 10 to 60% of itself, and typically moves a centre by 0.1 eV, or by 0.3 for an early metal's d and 0.7 for a metal's p."}, "notes": ["Our DFT code projects the states on free atoms' orbitals, made orthogonal by Löwdin's method, and our own script averages over energy, so counts and shares are approximate.", "A shell's centre is the mean energy of the middle 80% of its filled states, over all its element's atoms, and its marks are the means around their 10% and 90% points. Its count includes its share of the bonds, so a formally empty shell has one too.", "What a shell has below the lowest energy that is counted, as in the 2s bands of N, O and F, is left out, so its count can be short.", "Energies are from the valence-band top, and states are counted down to −12 eV. A shell may have gaps between its marks, so its centre is a mean and needn't be a level. Weight in a distant band can pull a mark far out, and the centre too.", "The shares of the highest filled and the lowest empty state are means over any states that are degenerate with them. Those within 0.3 eV can differ, since a flatter band nearby can outweigh that state.", "The remaining notes are on the crystal's structure and ground state.", "r²SCAN puts Cu's and Ag's filled d levels too high, so such a compound's gap is typically 1 to 2 eV too narrow, and can close."], "caution": "Some of these results are doubtful; see the notes after them.", "structure": {"cell": {"a": 7.069, "c": 14.085}, "sites": [["Ag", "18f", 0.0004, 0.4228, 0.9063], ["Mg", "3a", 0, 0, 0], ["F", "6c", 0, 0, 0.3508], ["F", "18f", 0.0296, 0.7875, 0.9191]], "relaxed_in": "r²SCAN", "starting_structure": "a calculated one from the Alexandria database"}, "values": {"filled_shells": {"Ag 4d": {"electrons_per_atom": 9.9, "centre_eV": -1.13, "lower_mark_eV": -3.2, "upper_mark_eV": -0.2}, "F 2p": {"electrons_per_atom": 5.7, "centre_eV": -3.48, "lower_mark_eV": -4.7, "upper_mark_eV": -0.8}}, "shares_within_0.3_eV_of_the_valence_band_top_percent": {"Ag 4d": 76, "F 2p": 24, "the rest": 1}, "shares_within_0.3_eV_of_the_conduction_band_bottom_percent": {"Ag 4d": 11, "F 2p": 7, "the rest": 82}, "shares_of_the_highest_filled_state_percent": {"Ag 4d": 76, "F 2p": 23}, "shares_of_the_lowest_empty_state_percent": {"Ag 4d": 13, "F 2p": 4, "the rest": 83}}, "ground_state": {"method": "r²SCAN", "program": "our DFT code", "energy_above_hull_meV_per_atom": 24, "magnetic_order": "none"}, "notes_on_the_results": {"notes": ["The rest of the states lies in shells that aren't named, such as most elements' outer s, or in no orbital, as between the atoms. At the conduction-band bottom it is so large that the named shells are a poor description. Most metals' empty p shells aren't projected on, so their neighbours' counts and shares take in part of that weight."]}, "run_times": {"this_property": ["Our DFT code, r²SCAN single point with density of states (15 atoms, 5×5×5 k-mesh, 10×10×10 k-mesh for the density of states): 21 s on 16 vCPUs (AMD EPYC)."]}}